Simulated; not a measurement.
{"formula": "SrCaSe2", "space_group": "P4/nmm", "property": "relaxed structure and formation energy", "method": {"name": "r²SCAN+rVV10", "program": "dft"}, "notes": ["A learned potential took the relaxation's first steps, and DFT finished it. No distortion of lower symmetry was looked for, except any that an order of spins or orbitals brings, so the crystal may be unstable against one.", "The hull is built from a list of measured and predicted phases of these elements, in the same method. Most of those were relaxed by a learned potential and then loosely by DFT, which in a few left the potential's cell as it was.", "A label such as Se1 counts that element's sites, in the structure's order.", "The formation energy is relative to fcc Sr (ferromagnetic in r²SCAN+rVV10, unlike the real metal; the moments lower that metal by about 8 meV per Sr atom), fcc Ca and trigonal Se.", "The gap in r²SCAN+rVV10 is typically 20 to 30% too narrow, by our tests."], "caution": "Some of these results are doubtful; see the notes after them.", "structure": {"origin_choice": 2, "cell": {"a": 4.31, "c": 12.135}, "sites": [["Sr", "2c", 0.25, 0.25, 0.1284], ["Ca", "2c", 0.25, 0.25, 0.6216], ["Se", "2c", 0.25, 0.25, 0.3809], ["Se", "2c", 0.25, 0.25, 0.8688]], "relaxed_in": "r²SCAN+rVV10", "before_relaxation": {"source": "a calculated one from the Open Quantum Materials Database", "space_group": "P4/nmm", "origin_choice": 2, "cell": {"a": 4.339, "c": 12.222}, "sites": [["Sr", "2c", 0.25, 0.25, 0.1288], ["Ca", "2c", 0.25, 0.25, 0.6214], ["Se", "2c", 0.25, 0.25, 0.3813], ["Se", "2c", 0.25, 0.25, 0.8685]]}}, "values": {"formation_energy_eV_per_atom": -2.343, "energy_above_hull_meV_per_atom": 20, "cohesive_energy_eV_per_atom": 4.73, "band_gap_eV": 2.51, "gap_is_direct": true, "least_direct_gap_eV": 2.51, "density_g_per_cm3": 4.21, "volume_Å3_per_atom": 28.18, "magnetic_order": "none", "dimensions_of_bonding": 3, "is_polar": false, "nearest_neighbours_Å": {"Ca–Se": 2.92, "Sr–Se": 3.05}, "neighbours": {"Sr": "6 Se (4 at 3.05, 1 at 3.06 and 1 at 3.15 Å) [SrSe₆ octahedron]", "Ca": "6 Se (1 at 2.92, 1 at 3.00 and 4 at 3.05 Å) [CaSe₆ octahedron]", "Se1": "5 Ca (1 at 2.92 and 4 at 3.05 Å) and 1 Sr at 3.06 Å", "Se2": "1 Ca at 3.00 Å and 5 Sr (4 at 3.05 and 1 at 3.15 Å)"}, "lowest_mixture_of_other_formulas": [{"formula": "CaSe", "space_group": "Fm-3m", "share_of_atoms": 0.5, "formation_energy_eV_per_atom": -2.337, "structure_is_from": "the Materials Project"}, {"formula": "SrSe", "space_group": "Fm-3m", "share_of_atoms": 0.5, "formation_energy_eV_per_atom": -2.388, "structure_is_from": "the Materials Project"}], "energy_above_that_mixture_meV_per_atom": 20}, "notes_on_the_results": {"notes": ["Through its 6 Se, Sr shares edges with 8 Sr and 4 Ca, and corners with 4 Sr (Sr–Se–Sr 179°) and 2 Ca. Through its 6 Se, Ca shares edges with 4 Sr and 8 Ca, and corners with 2 Sr and 4 Ca (Ca–Se–Ca 179°).", "Another structure of this formula, one from Alexandria in space group R-3m, lies 10 meV per atom below the crystal. That structure has a formation energy of −2.352 eV per atom and 28.2 Å³ per atom, and is listed with 4 atoms in its primitive cell. On its own mesh of k-points, that structure's gap is 2.5 eV in r²SCAN+rVV10.", "No moments survive from a start with parallel spins.", "The band gap is direct, at Γ."], "on_the_method": {"known_error": "On compounds with a large volume per atom in our tests, it missed measured formation enthalpies by 0.06 eV per atom and volumes by 1.7% on average. Its competing phases and elements may have used any of our builds. Put on one zero, their energies agreed within 0.13 meV per atom in nine of ten, but about one magnetic run in fifty ended in another state."}}, "run_times": {"relaxation_and_ground_state": ["The learned potential PET-MAD, first guess at the structure, which DFT may not use (8 atoms): 16 s on 4 vCPUs (AMD EPYC).", "r²SCAN+rVV10 single point, 2 runs (8 atoms): 9 s (36 k-points, spin-polarised) and 13 s (243 k-points) on 4 vCPUs (AMD EPYC).", "r²SCAN+rVV10 relaxation (8 atoms, 36 k-points, 5 steps): 11 s on 4 vCPUs (AMD EPYC).", "r²SCAN+rVV10 single point with band energies, 3 runs (8 atoms, 50 k-points): from 7 s (bands at 10 k-points) to 12 s (bands at 40 k-points) on 4 vCPUs (AMD EPYC), summing to 26 s.", "Together these used 5.0 vCPU-minutes."]}}